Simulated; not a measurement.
{"formula": "BiSbTe3", "space_group": "P2/m", "property": "a dopant's or impurity's charge states, levels and formation energy", "of": {"defect": "Ag on Sb's site"}, "series": ["Guests on Sb's site in BiSbTe3 (P2/m)", "Ag on Sb's site in different crystals"], "results": {"r²SCAN+rVV10": {"method": {"name": "r²SCAN+rVV10 supercell at one k-point, searched from several starting structures in PBEsol, corrected for its size, and set against HSE06's band edges, with the energies of the states that are stable or nearly so from a larger supercell of 100 atoms at four k-points", "program": "VASP 6.6.1 for the supercells and the alignment of the band edges, and our DFT code for the host's permittivities, gap in HSE06 and competing phases, with our own scripts for the search, the relaxations and the size correction", "known_error": "As it's run here, against 33 measured levels of 4d and 5d metals on a site (21 in Si or Ge), this method was 0.18 eV off on average, or 14% of the gap (35% at worst), and mostly too high, where guessing mid-gap is 26% off. Any that it didn't find in the gap (5) count as at its edge. That passed our mark. For impurities of all sorts it missed our pass mark in Ge, since it lacked over a fifth of the levels and it often mistook the change from one guest to another: 29 levels were 24% of the gap off on average, and mostly too high. The tests of the method as it's run here weren't blind: the calculation, and our rules for which values count, were refined after results on those cases had been seen, though nothing was fitted to them. Formation energies were checked only for 8 interstitial 3d metals in Si, and were 0.43 eV (16%) from measured ones on average, and mostly too low.", "formation_energies": "They are VASP's, all raised by 0.01 eV, which is our DFT code's difference from it on single points at a charge of −2, each with its own elements. That is because VASP's PAW files here are lighter."}, "values": {"host_band_gap_in_HSE06_eV": 0.6, "stable_charges": [0, -1, -2], "further_charges_may_be_stable": true, "transition_levels": [{"charges": "0/-1", "rests_on": "a hydrogen-like model with r²SCAN's band mass", "above_valence_band_eV": 0.0, "below_conduction_band_eV": 0.6, "kind": "shallow acceptor"}, {"charges": "-1/-2", "rests_on": "a hydrogen-like model with r²SCAN's band mass", "above_valence_band_eV": 0.0, "below_conduction_band_eV": 0.6, "kind": "shallow acceptor"}], "formation_energy_with_fermi_level_at_valence_band_top_eV": {"0": 0.66, "-1": 0.67, "-2": 0.67}, "formation_energy_with_fermi_level_in_mid_gap_eV": 0.06, "growth_for_these_energies": {"favours_the_defect": "most", "chemical_potentials_from_elements_at_0_K_eV": {"Ag": -0.12, "Sb": -0.33}, "in_equilibrium_with": ["elemental Te", "solid Ag₂Te from the Materials Project", "solid Sb₂Te₃ from the Materials Project"]}}, "bader_charges": {"method": "Bader's partition of r²SCAN+rVV10's density in our DFT code, on VASP's structures and spins, in units of e. They are usually much smaller than formal charges.", "by_the_cell's_charge": {"−2": {"guest": 0.13, "atom_that_it_replaces": 0.6, "nearest_neighbours": [{"element": "Te", "count": 3, "mean_charge": -0.41, "in_the_perfect_crystal": -0.38}]}}}, "second_code": {"method": "Our DFT code repeated the stable states in r²SCAN+rVV10 as single points on VASP's structures and spins, with its own PAW files and its own energies of the elements. It then searched each for a lower electronic state, with the spin free and the atoms held. The structures, the band edges, any change in a larger supercell and any hydrogen-like estimate are taken from the first calculation, so those aren't checked.", "formation_energy_from_the_elements_in_mid_gap": {"VASP_eV": 0.26, "dft_eV": 0.27, "difference_as_percent": 3.8}, "search_by_charge": {"−2": "It found no state more than 0.05 eV lower."}}}, "HSE06": {"method": {"name": "HSE06 supercell at one k-point, with the atoms relaxed from where r²SCAN+rVV10 left them after a search in PBEsol, and corrected for its size, with r²SCAN+rVV10's changes of energy in a larger supercell of 100 atoms at four k-points", "program": "Our DFT code, after the semilocal runs in VASP 6.6.1, with our own scripts for the search, the relaxations and the size correction", "known_error": "As it's run here, against 33 measured levels of 4d and 5d metals on a site (21 in Si or Ge), this method was 0.12 eV off on average, or 10% of the gap (32% at worst), and mostly too high, where guessing mid-gap is 26% off. Any that it didn't find in the gap (6) count as at its edge. That passed our mark. For impurities of all sorts it missed our pass mark in Ge, since it lacked over a fifth of the levels and it often mistook the change from one guest to another: 30 levels were 24% of the gap off on average, and mostly too high. The tests of the method as it's run here weren't blind: the calculation, and our rules for which values count, were refined after results on those cases had been seen, though nothing was fitted to them."}, "values": {"host_band_gap_eV": 0.63, "stable_charges": [0, -1, -2], "further_charges_may_be_stable": true, "transition_levels": [{"charges": "0/-1", "rests_on": "a hydrogen-like model with r²SCAN's band mass", "above_valence_band_eV": 0.0, "below_conduction_band_eV": 0.63, "kind": "shallow acceptor"}, {"charges": "-1/-2", "rests_on": "a hydrogen-like model with r²SCAN's band mass", "above_valence_band_eV": 0.0, "below_conduction_band_eV": 0.63, "kind": "shallow acceptor"}]}}, "DD-RSH-CAM": {"method": {"name": "DD-RSH-CAM supercell at one k-point, with the atoms relaxed from where r²SCAN+rVV10 left them after a search in PBEsol, and corrected for its size, with r²SCAN+rVV10's changes of energy in a larger supercell of 100 atoms at four k-points", "program": "Our DFT code, after the semilocal runs in VASP 6.6.1, with our own scripts for the search, the relaxations and the size correction", "known_error": "As it's run here, against 31 measured levels of 4d and 5d metals on a site (21 in Si or Ge), this method was 0.17 eV off on average, or 13% of the gap (32% at worst), and mostly too high, where guessing mid-gap is 25% off. Any that it didn't find in the gap (6) count as at its edge. That passed our mark. It gave no value for 2 more. For impurities of all sorts it missed our pass mark in Ge, since it lacked over a fifth of the levels and it often mistook the change from one guest to another: 30 levels were 23% of the gap off on average, and mostly too high. The tests of the method as it's run here weren't blind: the calculation, and our rules for which values count, were refined after results on those cases had been seen, though nothing was fitted to them."}, "values": {"host_band_gap_eV": 0.47, "stable_charges": [0, -1, -2], "further_charges_may_be_stable": true, "transition_levels": [{"charges": "0/-1", "rests_on": "a hydrogen-like model with r²SCAN's band mass", "above_valence_band_eV": 0.0, "below_conduction_band_eV": 0.47, "kind": "shallow acceptor"}, {"charges": "-1/-2", "rests_on": "a hydrogen-like model with r²SCAN's band mass", "above_valence_band_eV": 0.0, "below_conduction_band_eV": 0.47, "kind": "shallow acceptor"}]}}}, "agreement": "The functionals r²SCAN+rVV10, HSE06 and DD-RSH-CAM agree that this defect can turn negative (an acceptor level), and that it is stable at a charge of 0, −1 and −2. A level counts here however deep it is, and needn't dope the crystal. Further charges may be stable in each. Of the levels that can be compared, (0/−1) differs most: r²SCAN+rVV10, HSE06 and DD-RSH-CAM make it shallow by the same hydrogen-like model, and differ by under 1% of the gap. These results aren't independent: the hybrids start from r²SCAN+rVV10's structures and spins, or from each other's, and try no other charge, and r²SCAN+rVV10 takes HSE06's band edges.", "formation_energy_from_the_elements_in_mid_gap": {"about": "The guest comes from its element at 0 K, and any atom that it replaces returns to its own, so no compound limits their chemical potentials. The Fermi level is in the middle of HSE06's gap, and each method has its own lowest charge there. The elements have r²SCAN's structures and magnetic orders in each method, but for weak moments and moves worth under 0.05 eV, and any change that r²SCAN found in a larger supercell is added in each. Unless it's noted otherwise, the r²SCAN and rev-vdW-DF2 values are VASP's, shifted by our DFT code's difference from it on single points in r²SCAN. The HSE06 value comes from the same code and supercells as its levels, with no dispersion forces. The rev-vdW-DF2 value comes from single points in VASP on r²SCAN's structures and spins, at each charge within 0.5 eV of the lowest in r²SCAN. HSE06's and rev-vdW-DF2's formation energies haven't been checked against measurements.", "r²SCAN+rVV10": {"program": "VASP, shifted towards our DFT code", "charge": -2, "energy_eV": 0.27}, "HSE06": {"program": "our DFT code", "charge": -2, "energy_eV": -0.02, "by_charge_with_fermi_level_at_valence_band_top_eV": {"−2": 0.61}}, "rev-vdW-DF2": {"program": "VASP, shifted towards our DFT code", "charge": -2, "energy_eV": 0.43}, "agreement": {"on_the_sign": "too near zero to tell", "spread_eV": 0.45, "spread_as_percent_of_the_mean_size": 188}}, "explaining_quantities": {"about": "These are for the first supercell, and the charges that came out stable, except those whose energy is only an estimate. Each functional relaxes from the last one's structure, and stops once it's predicted to gain under 8 meV more (16 in r²SCAN, after its first step), so distances may be a few hundredths of an Å off its own minimum, or still the last one's. One k-point can split bonds that should be equal, by as much as 6% for a soft centre in a narrow gap, and so a splitting of that size doesn't show a real distortion. A guest's move off its site may be false too. Orbitals are Kohn–Sham ones at the supercell's one k-point, which misses the band edges, and count from that functional's own valence-band top with no correction for the cell's charge, so they aren't transition levels. The nearest atoms needn't all be bonded.", "host_band_edges_on_r²SCAN+rVV10's_structure_with_the_mean_potentials_aligned": {"r²SCAN+rVV10": {"valence_band_top_eV": 0.0, "conduction_band_bottom_eV": 0.44}, "HSE06": {"valence_band_top_eV": -0.16, "conduction_band_bottom_eV": 0.44}}, "host_static_permittivity_in_r²SCAN_principal_values": [27.1, 157.0, 159.9], "r²SCAN+rVV10": {"moments_and_shares": "within VASP's atomic spheres", "nearest_atoms_of_the_replaced_atom_Å": {"Te": [2.98, 3.01, 3.02, 3.19, 3.2, 3.22]}, "by_charge": {"-2": {"nearest_atoms_Å": {"Te": [2.73, 2.74, 2.75, 3.83, 3.86, 4.03]}, "guest_off_its_site_Å": 1.02, "largest_move_of_a_host_atom_Å": 0.25, "the_cell's_moment_μB": 0, "highest_filled_orbital": {"eV": -0.22, "percent_on_the_guest": 1}, "lowest_empty_orbital": {"eV": 0.71, "percent_on_the_guest": 0}}}}, "HSE06": {"moments_and_shares": "Hirshfeld's and Voronoi's, in our DFT code", "nearest_atoms_of_the_replaced_atom_Å": {"Te": [2.96, 2.99, 3.0, 3.18, 3.2, 3.21]}, "by_charge": {"-2": {"nearest_atoms_Å": {"Te": [2.76, 2.77, 2.78, 3.89, 3.91, 4.03]}, "guest_off_its_site_Å": 1.03, "largest_move_of_a_host_atom_Å": 0.29, "the_cell's_moment_μB": 0, "highest_filled_orbital": {"eV": -0.21, "percent_on_the_guest": 1}, "lowest_empty_orbital": {"eV": 0.99, "percent_on_the_guest": 1}}}}, "DD-RSH-CAM": {"moments_and_shares": "Hirshfeld's and Voronoi's, in our DFT code", "nearest_atoms_of_the_replaced_atom_Å": {"Te": [2.97, 3.0, 3.01, 3.19, 3.2, 3.22]}, "by_charge": {"-2": {"nearest_atoms_Å": {"Te": [2.78, 2.8, 2.8, 3.85, 3.86, 4.0]}, "guest_off_its_site_Å": 0.98, "largest_move_of_a_host_atom_Å": 0.3, "the_cell's_moment_μB": 0, "highest_filled_orbital": {"eV": -0.23, "percent_on_the_guest": 1}, "lowest_empty_orbital": {"eV": 0.8, "percent_on_the_guest": 1}}}}}, "structure": {"host": {"relaxed_in": "r²SCAN+rVV10", "relaxed_by": "our DFT code", "cell": {"a": 7.526, "b": 4.339, "c": 10.692, "beta": 103.61}, "sites": [["Bi", "2m", 0.3967, 0, 0.1951], ["Sb", "2n", 0.1013, 0.5, 0.8084], ["Te", "1a", 0, 0, 0], ["Te", "1e", 0.5, 0.5, 0], ["Te", "2m", 0.2064, 0, 0.646], ["Te", "2n", 0.2771, 0.5, 0.3604]], "starting_structure": "an ordered model of a disordered alloy, made by putting other elements into a structure from the Materials Project or the Crystallography Open Database and relaxing it with the learned potential PET-OMat"}, "defect_in_r²SCAN+rVV10": {"supercell_vectors_Å": [[-7.526, 8.678, 0.004], [5.016, 4.339, 10.388], [2.51, 8.678, -10.393]], "the_16_nearest_atoms_from_the_guest_by_charge_Å": {"-2": [["Te", 1.34, -2.26, -0.72], ["Te", -2.6, 0.03, -0.84], ["Te", 1.31, 2.33, -0.67], ["Te", -1.14, -2.09, 3.0], ["Te", -1.11, 2.17, 3.0], ["Te", 2.65, 0.05, 3.04], ["Bi", -3.64, -2.11, 0.97], ["Bi", -3.66, 2.15, 0.95], ["Te", -1.06, -2.14, -3.67], ["Sb", 0.12, -4.27, 0.98], ["Te", 2.56, 0.06, -3.59], ["Te", -1.06, 2.2, -3.71], ["Sb", 0.1, 4.33, 1.01], ["Bi", 3.82, 2.19, 0.99], ["Bi", 3.85, -2.16, 0.96], ["Te", -2.36, -4.27, -0.76]]}}}, "notes": {"on all the methods": ["Charges from 0 to −4 were calculated, in a supercell of 50 atoms whose images lie 11.5 Å apart. There, at one mean-value k-point, away from Γ, VASP relaxed 37 defect structures with PBEsol, and then, with r²SCAN+rVV10, the best at each charge that the defect held. A relaxation stops, often at its first step in the second functional, once it is predicted to gain under 4 meV more in the first or 8 meV in the second (16 after its first step), and that gain is counted. One that runs out of steps may have up to 50 meV left. The size correction (after Kumagai and Oba) uses a static permittivity of 27 to 160 by axis. Across a direct gap of only 0.47 eV that permittivity may be too large, and so the correction too small. It may also be unconverged. Of the structures in PBEsol, 4 began from random distortions, at a charge of −2. Where PBEsol left other forms near the best there, the lowest few were relaxed in r²SCAN+rVV10 too. That stage found no clearly lower state that is counted. Since the first supercell's size can decide between close structures, two more of them, at a charge of −2, were relaxed in r²SCAN+rVV10 in a larger one too. No clearly lower state came of that.", "Only the nearest neighbours are listed, so longer bonds may be left out.", "Every value leaves out spin–orbit coupling, which in r²SCAN+rVV10 narrows the host's gap by 0.35 eV (78%).", "The host was relaxed with its symmetry kept. On a coarser k-mesh that both codes took, VASP's gap with the supercell's PAW files differs from our DFT code's in HSE06 by −0.069 eV (−11.4%), and in DD-RSH-CAM by −0.055 eV (−11.9%). The conduction-band bottom is set by our DFT code's gap, so depths below it from VASP's cells would change by as much against VASP's own.", "DD-RSH-CAM's share of exact exchange comes from the electronic permittivity in r²SCAN, and wasn't made self-consistent. Fitted to the screening in the random-phase approximation on r²SCAN's bands, its inverse range is 1.17 Å⁻¹.", "Spin–orbit coupling closes the host's gap in r²SCAN, or nearly does, and may invert its bands, so that gap's change may understate how far the edges move.", "The search can still miss a lower structure. In 91 settled defects of a random sample, twelve further random starting structures at each charge that they held lowered the least energy at some Fermi level by over 0.1 eV in 11, in r²SCAN's first supercell. The median of those falls was 0.4 eV (17% of the gap), and the largest 1.9 eV. Counting unstable charges too, 27 of 424 states fell by over 0.1 eV. This record's values include no such further random structures.", "To scale any error here, 0.1 eV is 17% of this crystal's gap in HSE06. The tests and other runs of ours that the methods' notes cite mostly used earlier builds of the programs."], "on r²SCAN+rVV10": ["Aligned by the mean electrostatic potential, HSE06's valence-band top lies 0.16 eV below r²SCAN+rVV10's, and its conduction-band bottom 0.01 eV above r²SCAN+rVV10's, whose gap is 0.44 eV with the supercell's settings. Unless it is said below, a deep level stays put while those edges move, so its depth changes by that edge's shift.", "With r²SCAN+rVV10, VASP also relaxed the states that are stable or nearly so in a larger supercell, of 100 atoms whose images lie 15.1 Å apart, and corrected them likewise. That changed their energies by +0.11 eV at −2. In that cell they and the perfect crystal were last relaxed with four k-points in place of one, which by itself changed their energies by up to 0.02 eV. The results include those changes, while the structures are the first cell's. Any other charge takes the change of the nearest one that was repeated. Counting from the valence-band top, the first cell alone gave (0/−1) shallow, under 0.01 eV from the valence-band top by a hydrogen-like model; (−1/−2) shallow, under 0.01 eV from the valence-band top by a hydrogen-like model. A still larger cell might move the formation energy by up to as much again, either way.", "The level (0/−1) is shallow: no deeper state of its hole was found by a search that began in PBEsol, and a hydrogen-like model with a calculated band mass of 0.17 free-electron masses binds it by under 0.01 eV. The level (−1/−2) is shallow: no deeper state of its hole was found by a search that began in PBEsol, and a hydrogen-like model with a calculated band mass of 0.17 free-electron masses binds it by under 0.01 eV.", "At a charge of −2, it has 3 Te at 2.73 to 2.75 Å, where Sb had 6 Te at 2.99 to 3.21 Å (of which 3 Te are now 3.83 to 4.03 Å away), and lies 1.0 Å off the site.", "These energies put the crystal 2 meV per atom above its competing phases of other formulas, which is within the functional's error, so it is taken as level with them, which narrows the chemical potentials' range or fixes them.", "Where Ag has a partly filled d or f shell, its levels are less sure, since r²SCAN misplaces such a shell. No run was made at a positive charge, since the search stops where PBEsol shows no level of the defect's own for more holes, so such a state isn't ruled out.", "With the Fermi level less than 0.27 eV below the conduction-band bottom its energy is below zero, so it would form until it had pushed the Fermi level back.", "The chemical potentials rest on energies at 0 K in r²SCAN+rVV10, by our DFT code, of the elements, the host and any competing phases, each relaxed within its symmetry and searched for lower magnetic states in small cells. Those phases were picked from lists of known and predicted crystals by earlier calculations and learned potentials' estimates, so one may have been missed. Unmeasured cells that seem to be only the host with a little of the guest weren't counted."], "on HSE06": ["Our DFT code then relaxed the perfect cell and two of the defect's structures in HSE06, on the same lattice but without dispersion forces. The perfect cell's atoms moved by up to 0.05 Å, which gained 0.05 eV, and the defect's structures were given the same moves beforehand. The valence-band top and the gap of 0.63 eV are HSE06's by our DFT code for the crystal's own cell, whose atoms were relaxed likewise, but on a k-mesh and with its symmetry kept. That widened the gap by 0.03 eV.", "At each structure's end our DFT code searched for a lower electronic state, with the net spin free. The atoms were held in that search, so it can miss a state that is lower only once they have moved. For the states that count it found none more than 0.03 eV lower.", "With r²SCAN+rVV10, VASP also relaxed the states that are stable or nearly so in a larger supercell, of 100 atoms whose images lie 15.1 Å apart, and corrected them likewise. That changed their energies by +0.11 eV at −2. In that cell they and the perfect crystal were last relaxed with four k-points in place of one, which by itself changed their energies by up to 0.02 eV. HSE06 wasn't run in that cell, and its energies at those charges are given the same changes. Any other charge takes the change of the nearest one that was repeated.", "As the Fermi level rises through the gap, the defect's charge goes from 0 to −1, then −2. (0/−1) is shallow: no deeper state of its hole was found, and a hydrogen-like model with a calculated band mass of 0.17 free-electron masses binds it by under 0.01 eV. (−1/−2) is shallow: no deeper state of its hole was found, and a hydrogen-like model with a calculated band mass of 0.17 free-electron masses binds it by under 0.01 eV. No positive state was found to be stable in the gap.", "Counting from the valence-band top, the study from r²SCAN+rVV10's energies, in HSE06's gap of 0.60 eV on r²SCAN's structure, has (0/−1) shallow, under 0.01 eV from the valence-band top by a hydrogen-like model; (−1/−2) shallow, under 0.01 eV from the valence-band top by a hydrogen-like model.", "At a charge of −2, it has 3 Te at 2.77 Å, where Sb had 6 Te at 2.96 to 3.20 Å (of which 3 Te are now 3.89 to 4.03 Å away), and lies 1.0 Å off the site.", "In HSE06 some of the charge is in a band at a charge of −1, so that state is left out.", "The defect's own relaxation in HSE06 gained 0.04 eV at −2.", "Where Ag has a partly filled d or f shell, its levels are less sure, since its starting structures and spins come from semilocal functionals, and a hybrid too can misplace such a shell. No run was made at a positive charge, since the search stops where PBEsol shows no level of the defect's own for more holes, so such a state isn't ruled out.", "These further numbers aren't settled. A state at a charge of −1 isn't counted, since some of the charge is in a band. If it is counted, then by HSE06's own states, at −1 and −2, (−1/−2) lies 0.11 eV inside the valence band. The energy of so spread a hole depends on the cell. At its one k-point, the perfect crystal's highest filled level lies 0.21 eV below the valence-band top, and the hole gains up to 0.08 eV by exchange with itself.", "A shallow level's depth isn't the hybrid's own, since the model takes the mass and permittivity that the study in r²SCAN used."], "on DD-RSH-CAM": ["Our DFT code then relaxed the perfect cell and two of the defect's structures in DD-RSH-CAM, on the same lattice but without dispersion forces. The perfect cell's atoms moved by up to 0.02 Å, which gained 0.00 eV, and the defect's structures were given the same moves beforehand. The valence-band top and the gap of 0.47 eV are DD-RSH-CAM's by our DFT code for the crystal's own cell, whose atoms were relaxed likewise, but on a k-mesh and with its symmetry kept. That widened the gap by 0.01 eV. DD-RSH-CAM's share of exact exchange falls from 100% at short range to 3% at long range, which is the inverse of the crystal's electronic permittivity, and is half way between at 0.4 Å.", "At each structure's end our DFT code searched for a lower electronic state, with the net spin free. The atoms were held in that search, so it can miss a state that is lower only once they have moved. For the states that count it found none more than 0.03 eV lower.", "With r²SCAN+rVV10, VASP also relaxed the states that are stable or nearly so in a larger supercell, of 100 atoms whose images lie 15.1 Å apart, and corrected them likewise. That changed their energies by +0.11 eV at −2. In that cell they and the perfect crystal were last relaxed with four k-points in place of one, which by itself changed their energies by up to 0.02 eV. DD-RSH-CAM wasn't run in that cell, and its energies at those charges are given the same changes. Any other charge takes the change of the nearest one that was repeated.", "As the Fermi level rises through the gap, the defect's charge goes from 0 to −1, then −2. (0/−1) is shallow: no deeper state of its hole was found, and a hydrogen-like model with a calculated band mass of 0.17 free-electron masses binds it by under 0.01 eV. (−1/−2) is shallow: no deeper state of its hole was found, and a hydrogen-like model with a calculated band mass of 0.17 free-electron masses binds it by under 0.01 eV. No positive state was found to be stable in the gap.", "Counting from the valence-band top, the study from r²SCAN+rVV10's energies, in HSE06's gap of 0.6 eV, has (0/−1) shallow, under 0.01 eV from the valence-band top by a hydrogen-like model; (−1/−2) shallow, under 0.01 eV from the valence-band top by a hydrogen-like model.", "At a charge of −2, it has 3 Te at 2.79 Å, where Sb had 6 Te at 2.98 to 3.21 Å (of which 3 Te are now 3.85 to 4.00 Å away), and lies 1.0 Å off the site.", "In DD-RSH-CAM some of the charge is in a band at a charge of −1, so that state is left out.", "The defect's own relaxation in DD-RSH-CAM gained 0.04 eV at −2.", "Where Ag has a partly filled d or f shell, its levels are less sure, since its starting structures and spins come from semilocal functionals, and a hybrid too can misplace such a shell. No run was made at a positive charge, since the search stops where PBEsol shows no level of the defect's own for more holes, so such a state isn't ruled out.", "These further numbers aren't settled. A state at a charge of −1 isn't counted, since some of the charge is in a band. If it is counted, then by DD-RSH-CAM's own states, at −1 and −2, (−1/−2) lies 0.15 eV inside the valence band. The energy of so spread a hole depends on the cell. At its one k-point, the perfect crystal's highest filled level lies 0.23 eV below the valence-band top, and the hole gains up to 0.06 eV by exchange with itself.", "A shallow level's depth isn't the hybrid's own, since the model takes the mass and permittivity that the study in r²SCAN used."]}, "run_times": ["HSE06 single point, with a search for lower states, in our DFT code (50 atoms): 821 s on 8 vCPUs (Intel Xeon).", "HSE06 relaxation, with a search for lower states, in our DFT code, 3 runs (50 atoms): 300 to 793 s each on 8 vCPUs (AMD EPYC, Intel Xeon).", "HSE06 band edges of the host in our DFT code, 2 runs (10 atoms): 20 to 21 s each on 16 vCPUs (Intel Xeon).", "HSE06 relaxation of the host's own cell in our DFT code (10 atoms): 47 s on 8 vCPUs (AMD EPYC).", "DD-RSH-CAM single point, with a search for lower states, in our DFT code (50 atoms): 683 s on 8 vCPUs (Intel Xeon).", "DD-RSH-CAM relaxation, with a search for lower states, in our DFT code, 3 runs (50 atoms): 450 to 815 s each on 8 vCPUs (AMD EPYC, Intel Xeon).", "DD-RSH-CAM band edges of the host in our DFT code, 2 runs (10 atoms): 20 to 38 s each on 16 vCPUs (AMD EPYC, Intel Xeon).", "DD-RSH-CAM relaxation of the host's own cell in our DFT code (10 atoms): 58 s on 8 vCPUs (AMD EPYC).", "HSE06 single point of a reference in our DFT code, 2 runs (1 to 2 atoms): 9 to 79 s each on 8 vCPUs (AMD EPYC, Intel Xeon).", "r²SCAN+rVV10 single point, with a search for lower states, in our DFT code, 2 runs (50 atoms): 99 to 129 s each on 8 vCPUs (AMD EPYC, Intel Xeon).", "r²SCAN+rVV10 single point of a reference in our DFT code, 2 runs (1 to 2 atoms): 4 to 8 s each on 8 vCPUs (AMD EPYC, Intel Xeon)."]}